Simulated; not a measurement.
{"step": "Hf(N(CH3)2)2N* → Hf(N(CH3)2)N* + N(CH3)2*", "face": "HfN(100)", "about": "Part of a network of reactions for the thermal atomic layer deposition of HfN on itself. The slab was cut from the crystal at rev-vdW-DF2's lattice (a = 4.529 Å), and is 6.9 Å thick, with its lowest 50% of atoms held and Hf and N outermost. In rev-vdW-DF2 it had the lowest surface energy of 6 endings with the film's own formula, of 6 low-index faces that aren't polar, each in its smallest cell. In rev-vdW-DF2's tests of this slab with Cl, CO and an adatom, a finer k-mesh than the energies' moved an energy of adsorption by up to 0.02 eV (1.1%), a wider cell (where the site was the same) by 0.01 eV (0.6%), and more held layers by 0.07 eV (3.0%), where the percentages are of those energies' mean size. Its low work function can bring the program's warning of density in the vacuum, but 7.5 Å more vacuum moved the energies of NH₃, NH₂ and Br by at most 0.001 eV (0.1% of their binding). Vibrations are taken on a rigid slab, so by the reduced mass the stretch of a bond to one of its N, other than H's, can be a quarter or more too low.", "method": "Plane-wave PAW DFT in our DFT code. rev-vdW-DF2 made the structures and vibrations, from starts that learned potentials proposed, and r²SCAN+rVV10, optB88-vdW and RPBE are single points on those structures. optB88-vdW is close kin to rev-vdW-DF2, so their agreement shows little, and RPBE has no dispersion, so it binds large fragments too weakly. A star marks what is adsorbed. Each fragment is alone in its cell on a clean face, where a film that grows is crowded and rough. Energies are electronic, with no zero-point energy unless they say so. The slab is Hf40N40, with its lowest 40 atoms held, in a cell of 1.03 nm² by 25 Å, with a dipole correction. Its k-mesh is 2×2 shifted for structures and 3×3 for energies, which are extrapolated from a Gaussian smearing of 0.2 eV. Each energy had a search for lower electronic states. rev-vdW-DF2's also tested for a magnet, and the other methods have spin only where it found one. Wavenumbers are with the slab held still, so by the reduced mass the stretch of a bond to one of its atoms is too low, by up to about half where that atom is much the lighter. Reactants and products are each at their lowest found, and apart, from runs that aren't among those timed here. Atoms count as bonded within 1.22 times the sum of their covalent radii plus 0.1 Å, and hollows of different stacking aren't told apart.", "search": "The learned potential PET-MAD began 18 scans and 40 guesses with the bonds half made, and refined the lowest, which it also tried at 24 other places. Another learned potential climbed from 32 copies of the lowest tops. DFT tried 1 of the lowest paths, and a lower one may exist. Moves between sites and conformers are taken to be faster than the step. One calculator jumped between all these structures, which is the likely cause of any warning on its trajectory's energy.", "known_errors": ["Against 15 barriers of small molecules on Ru, Rh, Ir and NiAl, derived from measurements (three are those of functionals that match molecular beams, one of them RPBE), the mean absolute error was 0.41 eV (46% of the mean size) in rev-vdW-DF2, 0.50 (55%) in r²SCAN+rVV10, 0.35 (39%) in optB88-vdW and 0.16 (18%) in RPBE. On average rev-vdW-DF2 put the 7 from the gas 0.56 eV (77%) too low, the 5 splittings on the surface 0.29 eV (31%) too low and the 3 recombinations 0.28 eV (22%) too high. In rev-vdW-DF2, 29 differences between them of over 0.2 eV (0.87 on average) were 58% off, and 86% had the right sign. So rev-vdW-DF2 missed our pass mark (0.2 eV and 25%, with differences under 50% off and 85% right in sign). RPBE met it. Trends between faces are barely tested. No measured case had a halogen, a precursor or a large ligand, or was on Mo or a silicide.", "In all 26 whole reactions that were checked against tabulated enthalpies (of metal halides, carbonyls and RuO₄), all four methods put the way from the gaseous precursor to the film too far uphill, by a mean 1.6 to 1.9 eV a molecule (47% to 57% of the mean size). Their spread doesn't show this error, and how it's shared among the steps is unknown.", "A random 162 steps were searched again on PET-MAD alone, about three times as hard and from another seed. In rev-vdW-DF2 its top was over 0.1 eV lower (about 14% of a typical barrier) in 24, and that much higher in 11. Only 10 of the lower ones were converged saddles that lead to the products, and those were at most 0.5 eV lower.", "As a test of the program alone, VASP made r²SCAN+rVV10 single points on the same structures for 1099 steps of smaller fragments without spin. Its barriers differed from our DFT code's by a mean 0.004 eV (0.6% of their mean size), and by at most 0.03."], "outcome": "The top is a saddle that was converged on DFT's forces, with a negative curvature along its mode. DFT relaxations from its two sides gave the structures before and after it. Those could stop at 0.05 eV/Å, so either may be a shelf and no true minimum.", "top_above_the_reactants_eV": {"rev-vdW-DF2": 1.4, "r²SCAN+rVV10": 1.48, "optB88-vdW": 1.39, "RPBE": 1.41, "range": "0.09 eV, 6% of their mean size (0.09 eV without RPBE)"}, "reaction_energy_eV": {"rev-vdW-DF2": 1.08, "r²SCAN+rVV10": 1.05, "optB88-vdW": 1.04, "RPBE": 0.72, "range": "0.36 eV, 37% of their mean size (0.04 eV without RPBE)", "signs": "agree"}, "rates": {"about": "By transition-state theory, at kT/h over the highest in free energy of the top and the two sides, with no tunnelling, diffusion or count of equivalent paths. Where two fragments meet, a constant is per site, and is to be multiplied by both coverages. The adsorbate's atoms vibrate harmonically on a rigid slab, with imaginary modes and those under 50 cm⁻¹ raised to that, which understates the entropy of what is loosely bound.", "°C": [200, 300, 400], "forward": {"rev-vdW-DF2_zero_point_change_to_the_top_eV": -0.05, "rev-vdW-DF2_prefactor_over_the_top_at_300_°C_per_s": "5.3e+12", "log10_rate_constant_per_s": {"rev-vdW-DF2": [-1.6, 0.9, 2.7], "r²SCAN+rVV10": [-2.5, 0.2, 2.1], "optB88-vdW": [-1.5, 1.0, 2.8], "RPBE": [-1.8, 0.8, 2.6], "range": [1.0, 0.8, 0.7], "range_without_RPBE": [1.0, 0.8, 0.7]}}, "backward": {"rev-vdW-DF2_zero_point_change_to_the_top_eV": 0.0, "rev-vdW-DF2_prefactor_over_the_top_at_300_°C_per_s": "9.3e+10", "log10_rate_constant_per_s": {"rev-vdW-DF2": [7.6, 8.1, 8.5], "r²SCAN+rVV10": [6.4, 7.2, 7.7], "optB88-vdW": [7.3, 7.9, 8.3], "RPBE": [3.6, 4.8, 5.7], "range": [4.0, 3.3, 2.8], "range_without_RPBE": [1.2, 0.9, 0.8]}}}, "in_rev-vdW-DF2": {"apart": {"Hf(N(CH3)2)2N*": "Hf to 4 Hf and 1 N; N to 1 Hf (×3)", "Hf(N(CH3)2)N*": "Hf to 4 Hf and 1 N; N to 1 Hf (×2)", "N(CH3)2*": "N to 1 Hf"}, "along_the_path": {"before": {"eV_against_the_top_on_the_structures_mesh": -1.4, "parting_Hf1–N6_Å": 2.25, "bonded": "Hf to 4 Hf and 1 N; N to 1 Hf (×3)"}, "top": {"eV_against_the_top_on_the_structures_mesh": 0.0, "parting_Hf1–N6_Å": 3.52, "bonded": "Hf to 4 Hf and 1 N; N to 2 Hf; N to 1 Hf (×2)"}, "after": {"eV_against_the_top_on_the_structures_mesh": -0.02, "parting_Hf1–N6_Å": 3.81, "bonded": "Hf to 4 Hf and 1 N; N to 2 Hf; N to 1 Hf (×2)"}}, "at_the_top": {"bonds_to_the_slab_Å": {"Hf1–N(s)": [2.13], "Hf1–Hf(s)": [3.03, 3.17, 3.23, 3.28], "N6–Hf(s)": [2.39, 2.6], "N15–Hf(s)": [2.33], "N20–Hf(s)": [2.03]}, "own_bonds_Å": {"C2–N6": 1.47, "N6–C7": 1.44, "C7–H10": 1.15, "Hf1–N15": 2.19, "C11–N15": 1.48, "N15–C16": 1.47, "Hf1–N20": 1.88}, "bader_charge_e": -1.13, "bader_charges_e": {"Hf1": 1.72, "C2": 0.31, "N6": -1.15, "C7": 0.32, "C11": 0.3, "N15": -1.2, "C16": 0.29, "N20": -1.41}, "work_function_eV": {"clean": 2.87, "with_it": 2.85}, "d_band_centre_of_the_bonded_atoms_when_clean_eV": 1.44, "largest_move_of_a_slab_atom_Å": 0.35, "wavenumbers_cm-1": "11 65 93 96 118 126 135 160 168 213 219 236 251 252 264 282 286 320 367 388 479 483 558 736 896 898 1011 1020 1057 1067 1097 1101 1113 1116 1167 1201 1333 1368 1371 1387 1396 1408 1424 1429 1431 1437 1440 1450 2359 2804 2827 2834 2842 2871 2879 2893 2947 2968 2970 3037", "structure_Å": "Hf1 0.00 0.00 2.17; C2 -3.77 1.78 2.83; H3 -4.13 2.62 2.22; H4 -2.88 2.13 3.40; H5 -4.56 1.54 3.57; N6 -3.46 0.62 1.99; C7 -3.05 -0.44 2.88; H8 -3.77 -0.61 3.71; H9 -2.89 -1.39 2.35; H10 -2.07 -0.20 3.44; C11 3.05 -0.28 2.96; H12 2.89 -0.20 4.05; H13 3.12 0.74 2.55; H14 4.01 -0.82 2.80; N15 1.94 -1.01 2.31; C16 1.85 -2.34 2.94; H17 2.76 -2.95 2.73; H18 1.77 -2.26 4.04; H19 0.97 -2.89 2.56; N20 0.64 1.77 2.19; Hf(s) 2.05 -1.04 -0.02; Hf(s) -1.09 -2.09 -0.10; Hf(s) 0.96 2.10 0.21; Hf(s) -2.17 1.01 0.01; N(s) -0.01 0.00 0.04; Hf(s) -5.02 0.03 0.00"}}, "doubts": ["Some of these results are doubtful; see the notes after them."], "notes_on_the_results": {"doubts": ["On a rigid slab the saddle has no imaginary mode, so its lowest one is left out of the rates."]}, "run_times": ["a search for a fragment's poses with the learned potential PET-MAD (100 atoms): 471 s on 16 vCPUs (Intel Xeon).", "a search for a step's saddles with the learned potential PET-MAD (100 atoms): 1,261 s on 16 vCPUs (Intel Xeon).", "rev-vdW-DF2 search for a saddle and its ends in our DFT code, with the learned potential PET-MAD choosing the steps (100 atoms): 1,071 s on 16 vCPUs (AMD EPYC).", "rev-vdW-DF2 relaxation of a slab in our DFT code (80 atoms): 41 s on 16 vCPUs (AMD EPYC).", "rev-vdW-DF2 single point on a slab in our DFT code, with a search for lower electronic states, 3 runs (80 to 100 atoms): 50 to 641 s each on 16 vCPUs (AMD EPYC, Intel Xeon).", "r²SCAN+rVV10 single point on a slab in our DFT code, with a search for lower electronic states, 2 runs (80 to 100 atoms): 185 to 360 s each on 16 vCPUs (AMD EPYC, Intel Xeon).", "optB88-vdW single point on a slab in our DFT code, with a search for lower electronic states, 2 runs (80 to 100 atoms): 68 to 166 s each on 16 vCPUs (AMD EPYC, Intel Xeon).", "RPBE single point on a slab in our DFT code, with a search for lower electronic states, 2 runs (80 to 100 atoms): 60 to 75 s each on 16 vCPUs (AMD EPYC).", "searches for saddles and their ends with a learned potential, and not DFT (100 atoms): 40 s on one shared H100.", "rev-vdW-DF2 force constants of an adsorbate by finite differences in our DFT code, 4 runs (100 atoms): 492 to 1,597 s each on 16 vCPUs (AMD EPYC, Intel Xeon)."]}